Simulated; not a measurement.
{"formula": "AgCuSe4", "space_group": "P2/c", "property": "plasma frequency and Fermi velocity", "method": {"name": "r²SCAN", "program": "The DFT code and BoltzTraP2 26.3.1", "known_error": "In our tests on 28 metals, its plasma frequencies missed the measured ones by 13% in the median and were mostly too high, most of all in the magnets Fe and FeSn, at 1.7 and 2.6 times the measured."}, "notes": ["BoltzTraP2 interpolated the bands from 588 irreducible k-points. The sums over the Fermi surface are at 300 K, without spin–orbit coupling. The plasma frequency is Drude's, unscreened. All electrons are taken to have one mean free path λ, which isn't calculated. Correlations that make electrons heavier are left out.", "The remaining notes are on the crystal's structure and ground state.", "r²SCAN puts Cu's and Ag's filled d levels too high, so such a compound's gap is typically 0.6 to 1.1 eV too narrow, and can close."], "caution": "Some of these results are doubtful; see the notes after them.", "values": {"plasma_frequency_eV": 0.81, "rms_fermi_velocity_1e5_m_per_s": 2.35, "resistivity_times_mean_free_path_1e-16_ohm_m2": 193, "lowest_plasma_frequency_eV": 0.62, "highest_plasma_frequency_eV": 0.94, "resistivity_times_mean_free_path_along_best_axis_1e-16_ohm_m2": 146, "resistivity_times_mean_free_path_along_worst_axis_1e-16_ohm_m2": 302}, "structure": {"cell": {"a": 8.184, "b": 4.249, "c": 9.108, "beta": 121.82}, "sites": [["Ag", "2e", 0, -0.0021, 0.25], ["Cu", "2b", 0.5, 0.5, 0], ["Se", "4g", 0.2259, 0.4549, 0.717], ["Se", "4g", 0.3081, 0.1449, 0.5458]], "relaxed_in": "r²SCAN", "starting_structure": "a calculated one from the Alexandria database"}, "ground_state": {"method": "r²SCAN", "program": "dft", "energy_above_hull_meV_per_atom": 24, "magnetic_order": "none"}, "notes_on_the_results": {"notes": ["The plasma frequency is 0.94 eV at 2° from [101], 0.83 at 9° from [10−1] and 0.62 along b, with a root mean square of 0.81. On their own k-mesh, these sums have 0.10 states per eV and atom at the Fermi level.", "The resistivity times λ is 146 × 10⁻¹⁶ Ω m² along [101], 187 at 9° from [10−1] and 302 along b, with a harmonic mean of 193.", "In this method it has few carriers, whose number rests on a slight overlap of the bands, so these figures are only rough.", "The remaining notes are on the crystal's structure and ground state.", "Learned potentials relaxed some other structures of this formula and put them higher, and DFT didn't calculate them, so one may still be lower."]}, "run_times": {"this_property": ["r²SCAN single point with band energies, 5 runs (12 atoms, 168 k-points): from 13 s (bands at 80 k-points) to 49 s (bands at 588 k-points) on 16 vCPUs (AMD EPYC), summing to 2.6 min.", "BoltzTraP2, band interpolation and Boltzmann transport, 3 runs (12 atoms, 4 bands): from 2 s (80 irreducible k-points) to 4 s (588 irreducible k-points) on 4 vCPUs (AMD EPYC), summing to 8 s.", "Together these used 43 vCPU-minutes."]}}